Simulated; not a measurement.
{"formula": "Ba2GaNbO6", "space_group": "Fm-3m", "property": "point defect", "of": {"defect": "N on O's site"}, "method": {"name": "HSE06 supercell at one k-point, with the atoms held where r²SCAN left them after a search in PBEsol, and corrected for its size", "program": "VASP 6.6.1, with our DFT code for the band gap and the permittivities, and pydefect 0.10.1 for the correction"}, "notes": ["Charges from +1 to −1 were calculated, in a supercell of 60 atoms whose images lie 9.9 Å apart. There, at one mean-value k-point, away from Γ, VASP relaxed ten defect structures with PBEsol, and then, with r²SCAN, the best at each charge that the defect held. A relaxation stops, often at its first step in the second functional, once it is predicted to gain under 4 meV more in the first or 8 meV in the second, and that gain is counted. One that runs out of steps may have up to 50 meV left. The size correction (after Kumagai and Oba) uses a static permittivity of 33.", "Each charge's spin was chosen at a k-point that splits degenerate levels, and in PBEsol unless another came close there, so a higher one may be the true one. Only the nearest neighbours are listed, so longer bonds may be left out.", "The remaining notes are on the crystal's structure and ground state.", "In a wide-gap oxide of Ti, V, Nb, Ta, Mo or W, the gap in r²SCAN is typically 0 to 15% below the measured edge of absorption, by our tests."], "caution": "Some of these results are doubtful; see the notes after them.", "structure": {"cell": {"a": 8.064}, "sites": [["Ba", "8c", 0.25, 0.25, 0.25], ["Ga", "4a", 0, 0, 0], ["Nb", "4b", 0.5, 0.5, 0.5], ["O", "24e", 0.2516, 0, 0]], "relaxed_in": "r²SCAN", "starting_structure": "a calculated one from the Alexandria database"}, "values": {"host_band_gap_eV": 4.81, "stable_charges": [1, 0, -1], "transition_levels": [{"charges": "+1/0", "above_valence_band_eV": 1.41, "below_conduction_band_eV": 3.4}, {"charges": "0/-1", "above_valence_band_eV": 1.6, "below_conduction_band_eV": 3.21}]}, "ground_state": {"method": "r²SCAN", "program": "our DFT code", "energy_above_hull_meV_per_atom": 0, "magnetic_order": "none"}, "notes_on_the_results": {"notes": ["VASP then ran HSE06 on three of the defect's structures and on the perfect cell, with the atoms held. Those are the states that were stable in r²SCAN or might become so, and the hybrid hasn't tested any other charge. The valence-band top is the perfect cell's highest level, moved by r²SCAN's step from its k-point to the true top, and the gap of 4.8 eV is HSE06's by our DFT code.", "As the Fermi level rises through the gap, the defect's charge goes from +1 to 0, then −1. (+1/0) lies 1.41 eV above the valence-band top and 3.40 eV below the conduction-band bottom. (0/−1) lies 1.60 eV above the valence-band top and 3.21 eV below the conduction-band bottom.", "Counting from the valence-band top, the study from r²SCAN's energies, in the same gap, has (+1/0) at 1.46 eV; (0/−1) at 1.72 eV.", "At a charge of −1, it has 1 Nb at 1.87 Å, 1 Ga at 1.98 Å and 4 Ba at 2.86 Å, where O had 1 Nb at 2.00 Å, 1 Ga at 2.03 Å and 4 Ba at 2.85 Å. At a charge of 0, with one unpaired electron and 68% of the atoms' spin on one N, it has 1 Ga at 2.00 Å, 1 Nb at 2.07 Å and 4 Ba at 2.87 Å, where O had 1 Nb at 2.00 Å, 1 Ga at 2.03 Å and 4 Ba at 2.85 Å. At a charge of +1, with two unpaired electrons and 71% of the atoms' spin on one N, it has 1 Ga at 2.03 Å, 1 Nb at 2.24 Å and 4 Ba at 2.91 Å, where O had 1 Nb at 2.00 Å, 1 Ga at 2.03 Å and 4 Ba at 2.85 Å.", "The charge 0 is stable by only 0.10 eV, which is within this method's error, so it may not be stable at all. In such a compound of Nb, HSE06's gap may be too wide as well as too narrow, and the levels' depths err with it."], "on_the_method": {"known_error": "Only two deep acceptors' levels were checked, which were 0.06 and 0.13 eV deeper than measured."}}, "run_times": {"this_property": ["Our DFT code, r²SCAN single point (10 atoms, 4×4×4 k-mesh): 5 s on 4 vCPUs (Intel Xeon).", "Our DFT code, HSE06 single point with band energies (10 atoms, 4×4×4 k-mesh, bands at 1 k-point): 11 s on 16 vCPUs (AMD EPYC).", "Our DFT code, r²SCAN single point with band energies (10 atoms, 5×5×5 k-mesh, bands at 4 k-points): 5 s on 4 vCPUs (Intel Xeon).", "Our DFT code, r²SCAN DFPT Γ-point phonons, permittivity and Born charges with their ground state (10 atoms, 4×4×4 k-mesh, further k-points of its own for the field's response): 54 s on 4 vCPUs (Intel Xeon).", "pydefect, finite-size charge corrections, 11 runs: 2 to 3 s each on 4 vCPUs, summing to 28 s.", "Its runs, timed or not, include those on the perfect crystal, and the semilocal search for the defect's structures."]}}